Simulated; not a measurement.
{"formula": "MgCu4Sn", "space_group": "F-43m", "property": "vacancy", "of": {"defect": "Cu vacancy", "charge": 0}, "method": {"name": "r²SCAN supercell, relaxed in a fixed cell", "program": "dft", "known_error": "In 25 pure metals the vacancy's energy was 0.3 eV from the measured one on average and up to 1.1 eV off; no alloy or metallic compound was checked, and of magnetic compounds only two oxides, whose O vacancies were 0.3 and 0.9 eV too high."}, "notes": ["It is in a supercell of 48 atoms that repeats every 9.9 Å.", "In the compound the chemical potential of Cu is at most its element's, and wherever it is lower, the vacancy costs less by as much.", "The values leave out spin–orbit coupling."], "caution": "Some of these results are doubtful; see the notes after them.", "values": {"formation_energy_with_its_atom_put_in_its_element_eV": 1.17, "the_same_with_no_atom_moved_eV": 1.22, "element_as": "fcc Cu (space group Fm-3m)", "change_of_net_moment_muB": 0.0}, "structure": {"cell": {"a": 6.989}, "sites": [["Mg", "4a", 0, 0, 0], ["Cu", "16e", 0.6255, 0.6255, 0.6255], ["Sn", "4c", 0.25, 0.25, 0.25]], "relaxed_in": "r²SCAN", "starting_structure": "a calculated one from the Materials Project"}, "ground_state": {"method": "r²SCAN", "program": "dft", "energy_above_hull_meV_per_atom": 0, "magnetic_order": "none"}, "notes_on_the_results": {"notes": ["The energy with no atom moved is rough, since it adds the gain by relaxing as found on the relaxation's coarser k-points.", "Relaxing moves the nearest atoms: 6 Cu by 0.04 Å inwards; 3 Mg by 0.01 Å inwards; 3 Sn by 0.04 Å inwards.", "The final run's finer k-points raised the vacancy's energy by 0.14 eV, which is included. A learned potential (PET-OMat) gave DFT its first guess, and found no other low minimum by pushing the atoms around this vacancy."]}, "run_times": {"this_property": ["The learned potential PET-OMat, relaxations of a supercell with a vacancy (47 atoms, 1 defect position): 31 s on 16 vCPUs (AMD EPYC).", "r²SCAN relaxation in a fixed cell, 2 runs (3×3×3 k-mesh, 4 steps): 25 s (48 atoms) and 35 s (47 atoms) on 16 vCPUs (Intel Xeon).", "r²SCAN single point, 3 runs (47 atoms): from 34 s (3×3×3 k-mesh, spin-polarised) to 2.8 min (6×6×6 k-mesh) on 16 vCPUs (Intel Xeon), summing to 4.3 min.", "r²SCAN single point, 3 runs: from 7 s (6 atoms, 6×6×6 k-mesh) to 35 s (47 atoms, 3×3×3 k-mesh) on 4 vCPUs, summing to 59 s.", "Together these used 97 vCPU-minutes.", "Its runs, timed or not, include those on the perfect crystal, but not any shared ones behind its element's energy."]}}